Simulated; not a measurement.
{"material": "amorphous Si₁O₀.₄₄N₁.₀₄ on Ge", "family": "amorphous insulators on silicon, germanium and other cubic channels", "design": {"channel": "Ge", "host": "Si", "guest": "Si", "share": 0.4, "nitrogen": 0.7}, "what": "one periodic stack of amorphous Si₁O₀.₄₄N₁.₀₄ and Ge(001), with two interfaces", "formula": "Ge88N76O32Si65", "method": "A stack is periodic, with two abrupt interfaces on Ge(001), and has no native oxide, interlayer, hydrogen or fixed charge. The insulator has just enough extra anions to take the electrons of the faces' cut bonds. The insulator was melted and quenched between the faces by the learned potential PET-MAD, with every mass set to 25 u, under restraints that keep the channel whole, its back bonds free of anions, the anions apart and the film unpolarised. Then r²SCAN relaxed it for up to about eight steps at one k-point, with the channel's inner planes held, and lined up the two sides by the potentials at their atoms. The insulator's edges are medians over 5 cells of the glass alone, which PET-MAD quenched and r²SCAN relaxed. They are from PBE0 with 1/ε∞ of exact exchange, in one snapshot of PET-MAD's zero-point and 300 K vibrations. The channel's edges are HSE06's at r²SCAN's lattice, with the valence edge raised as spin–orbit coupling raises r²SCAN's. The code is our DFT code, but for the channel's lattice and spin–orbit shift and the glass's ε∞, which are VASP's.", "check_against_measurements": {"summary": "This method failed its check, against internal photoemission from one group on 12 channels and photoemission from seven groups on silicon. Between channels, a change in the insulator's conduction edge over the channel's valence edge was 0.68 eV off (root mean square), where 0.5 was allowed and predicting no change gives 0.70. A change of insulator was 0.69 eV off for electrons, against 0.64, and 0.87 for holes, against 0.92. Without silica, both were about twice as far off as predicting no change. Against internal photoemission, the conduction edges of insulators other than silica lay 0.5 eV too low on silicon, on average, and 0.5 eV too high on germanium. Barriers for holes were 0.7 eV too high on average, and Al₂O₃'s and HfO₂'s on silicon 0.9 to 2.3 eV too high. Nine of the alloy channels weren't compared, SiGe among them. The channel's gap, which the barrier for electrons subtracts, is unchecked, as are the density, the permittivity and the bonds.", "properties": {}}, "caveats": ["The potential feels no long-range field, and it sets where the ions near the interface end up, and so the interface's dipole. Melting eight pairs again in r²SCAN moved their mean barriers by up to 0.7 eV, and the standard errors leave that out.", "A stack has a gap if r²SCAN gives it over 0.3 eV at its one k-point. The others are averaged in, and the mean is unsound if they are the majority.", "By our own rule, a cell is partly crystallised if its cations' strongest Bragg peak is over half a perfect crystal's. Glassy ones have 0.15 to 0.4 of it, and some lie between.", "The hybrid's gaps of these glasses can miss those of real films by about 2 eV either way. Silica's is 9.9 eV against a measured 8.9 (Afanas'ev and Stesmans, 2000)."], "this_stack": {"electron_barrier_ev": null, "hole_barrier_ev": null, "r2scan_gap_at_one_k_point_ev": 0.199}, "mean_of_all_stacks": {"electron_barrier_ev": null, "hole_barrier_ev": null, "percent_with_a_gap": 10.0}, "partly_crystallised": false, "strongest_bragg_peak_of_the_cations": 0.141, "mean_atom_of_the_channel_faces": {"bonds_to_insulator_anions": 1.812, "bonds_to_insulator_cations": 0.25, "bonds_along_the_face": 0.0, "share_with_under_four_bonds": 0.25}, "largest_force_left_ev_angstrom": 0.086, "quench_ps": 13.8, "structure_from_learned_potential": {"lattice_angstrom": [[11.361, 0.0, 0.0], [0.0, 11.361, 0.0], [0.0, 0.0, 32.844]], "sites_fractional": [["Ge", 0.0404, 0.0029, 0.4332], ["Ge", 0.2243, 0.226, 0.4215], ["Ge", 0.013, 0.4957, 0.4232], ["Ge", 0.2204, 0.7026, 0.4319], ["Ge", 0.5073, 0.0202, 0.4429], ["Ge", 0.7202, 0.2248, 0.4294], ["Ge", 0.5465, 0.4997, 0.4423], ["Ge", 0.7175, 0.7338, 0.4367], ["Ge", 0.1266, 0.3715, 0.3799], ["Ge", 0.3831, 0.1168, 0.3895], ["Ge", 0.1359, 0.864, 0.3869], ["Ge", 0.3881, 0.6065, 0.3963], ["Ge", 0.6273, 0.3749, 0.3862], ["Ge", 0.8769, 0.1086, 0.3945], ["Ge", 0.6157, 0.8788, 0.3933], ["Ge", 0.8696, 0.6318, 0.3916], ["Ge", 0.99, 0.2384, 0.3462], ["Ge", 0.2533, 0.9978, 0.3452], ["Ge", 0.9964, 0.7491, 0.3463], ["Ge", 0.2603, 0.5041, 0.3456], ["Ge", 0.4979, 0.2512, 0.3456], ["Ge", 0.7485, 0.9939, 0.3482], ["Ge", 0.495, 0.7477, 0.3498], ["Ge", 0.7538, 0.5032, 0.3462], ["Ge", 0.125, 0.125, 0.3027], ["Ge", 0.375, 0.375, 0.3027], ["Ge", 0.125, 0.625, 0.3027], ["Ge", 0.375, 0.875, 0.3027], ["Ge", 0.625, 0.125, 0.3027], ["Ge", 0.875, 0.375, 0.3027], ["Ge", 0.625, 0.625, 0.3027], ["Ge", 0.875, 0.875, 0.3027], ["Ge", 0.0, 0.0, 0.2594], ["Ge", 0.25, 0.25, 0.2594], ["Ge", 0.0, 0.5, 0.2594], ["Ge", 0.25, 0.75, 0.2594], ["Ge", 0.5, 0.0, 0.2594], ["Ge", 0.75, 0.25, 0.2594], ["Ge", 0.5, 0.5, 0.2594], ["Ge", 0.75, 0.75, 0.2594], ["Ge", 0.125, 0.375, 0.2162], ["Ge", 0.375, 0.125, 0.2162], ["Ge", 0.125, 0.875, 0.2162], ["Ge", 0.375, 0.625, 0.2162], ["Ge", 0.625, 0.375, 0.2162], ["Ge", 0.875, 0.125, 0.2162], ["Ge", 0.625, 0.875, 0.2162], ["Ge", 0.875, 0.625, 0.2162], ["Ge", 0.0, 0.25, 0.173], ["Ge", 0.25, 0.0, 0.173], ["Ge", 0.0, 0.75, 0.173], ["Ge", 0.25, 0.5, 0.173], ["Ge", 0.5, 0.25, 0.173], ["Ge", 0.75, 0.0, 0.173], ["Ge", 0.5, 0.75, 0.173], ["Ge", 0.75, 0.5, 0.173], ["Ge", 0.125, 0.125, 0.1297], ["Ge", 0.375, 0.375, 0.1297], ["Ge", 0.125, 0.625, 0.1297], ["Ge", 0.375, 0.875, 0.1297], ["Ge", 0.625, 0.125, 0.1297], ["Ge", 0.875, 0.375, 0.1297], ["Ge", 0.625, 0.625, 0.1297], ["Ge", 0.875, 0.875, 0.1297], ["Ge", 0.0038, 0.9975, 0.0844], ["Ge", 0.2552, 0.2441, 0.0827], ["Ge", 0.0041, 0.4941, 0.0865], ["Ge", 0.2483, 0.7545, 0.0847], ["Ge", 0.4896, 0.008, 0.0872], ["Ge", 0.7563, 0.2514, 0.0822], ["Ge", 0.5052, 0.492, 0.0866], ["Ge", 0.7514, 0.7531, 0.0898], ["Ge", 0.1231, 0.3684, 0.0401], ["Ge", 0.367, 0.1076, 0.0345], ["Ge", 0.1305, 0.8828, 0.0362], ["Ge", 0.3818, 0.6246, 0.0466], ["Ge", 0.6204, 0.3706, 0.0377], ["Ge", 0.8906, 0.1251, 0.0378], ["Ge", 0.6301, 0.8888, 0.0523], ["Ge", 0.8668, 0.6193, 0.0486], ["Ge", 0.0279, 0.235, 0.9882], ["Ge", 0.2246, 0.0085, 0.975], ["Ge", 0.0058, 0.7255, 0.007], ["Ge", 0.277, 0.4808, 0.0051], ["Ge", 0.5318, 0.203, 0.9955], ["Ge", 0.7444, 0.0023, 0.0032], ["Ge", 0.5295, 0.7452, 0.0123], ["Ge", 0.7243, 0.5365, 0.0006], ["Si", 0.1172, 0.2033, 0.6721], ["Si", 0.3552, 0.9538, 0.5381], ["O", 0.8983, 0.0169, 0.5181], ["N", 0.9621, 0.2388, 0.6631], ["Si", 0.3388, 0.742, 0.6014], ["O", 0.6316, 0.079, 0.8932], ["Si", 0.7855, 0.8232, 0.5776], ["N", 0.7651, 0.7458, 0.6202], ["N", 0.8021, 0.3465, 0.6061], ["N", 0.87, 0.5664, 0.5867], ["N", 0.3055, 0.0552, 0.923], ["Si", 0.6541, 0.1839, 0.9274], ["Si", 0.8552, 0.2126, 0.624], ["Si", 0.6556, 0.9428, 0.8832], ["O", 0.5286, 0.4504, 0.8079], ["O", 0.1315, 0.1493, 0.8725], ["O", 0.9229, 0.2478, 0.5163], ["N", 0.4893, 0.3787, 0.4792], ["Si", 0.5605, 0.37, 0.5752], ["N", 0.2011, 0.8628, 0.9415], ["O", 0.9037, 0.7729, 0.8326], ["O", 0.2242, 0.284, 0.8192], ["N", 0.6694, 0.5186, 0.7424], ["N", 0.3595, 0.8283, 0.8066], ["Si", 0.9838, 0.088, 0.7478], ["N", 0.1177, 0.8701, 0.5522], ["N", 0.02, 0.1637, 0.794], ["N", 0.5232, 0.0494, 0.6079], ["Si", 0.1258, 0.4462, 0.7204], ["N", 0.057, 0.602, 0.8264], ["N", 0.2274, 0.498, 0.751], ["Si", 0.4477, 0.5653, 0.8115], ["O", 0.755, 0.8659, 0.775], ["Si", 0.2151, 0.1709, 0.9136], ["N", 0.4144, 0.6108, 0.5982], ["N", 0.9929, 0.3705, 0.733], ["Si", 0.7233, 0.7763, 0.9485], ["O", 0.9802, 0.6952, 0.6438], ["Si", 0.487, 0.1071, 0.5625], ["N", 0.5226, 0.9131, 0.7568], ["Si", 0.3916, 0.2772, 0.7084], ["N", 0.3308, 0.0879, 0.5647], ["N", 0.0286, 0.8871, 0.4738], ["Si", 0.9212, 0.6133, 0.5409], ["Si", 0.4734, 0.9462, 0.643], ["N", 0.9612, 0.9371, 0.7347], ["Si", 0.4421, 0.5752, 0.8877], ["N", 0.5848, 0.6527, 0.6694], ["O", 0.4851, 0.4458, 0.8996], ["Si", 0.2553, 0.3698, 0.8572], ["N", 0.6173, 0.9077, 0.6523], ["Si", 0.4889, 0.5593, 0.6435], ["O", 0.9166, 0.1402, 0.5875], ["N", 0.2204, 0.0496, 0.7966], ["N", 0.1906, 0.7017, 0.6117], ["O", 0.7926, 0.8486, 0.4679], ["O", 0.3591, 0.823, 0.5592], ["Si", 0.0072, 0.7266, 0.8022], ["O", 0.2904, 0.2508, 0.4963], ["N", 0.1208, 0.8185, 0.7853], ["Si", 0.5839, 0.4162, 0.762], ["Si", 0.8017, 0.4464, 0.5668], ["Si", 0.1003, 0.8589, 0.7335], ["Si", 0.6698, 0.0102, 0.6164], ["N", 0.1677, 0.128, 0.6328], ["N", 0.1225, 0.5297, 0.6756], ["N", 0.4014, 0.8535, 0.8902], ["O", 0.0105, 0.8347, 0.8967], ["N", 0.758, 0.2788, 0.9166], ["O", 0.9803, 0.3207, 0.9468], ["Si", 0.8566, 0.3765, 0.9281], ["O", 0.3632, 0.7758, 0.7177], ["O", 0.4395, 0.6549, 0.9278], ["N", 0.3219, 0.5176, 0.8481], ["N", 0.7263, 0.135, 0.6395], ["Si", 0.7028, 0.1668, 0.7592], ["N", 0.5947, 0.1512, 0.4577], ["N", 0.6337, 0.6199, 0.4607], ["Si", 0.1049, 0.7622, 0.9238], ["Si", 0.7003, 0.6016, 0.7042], ["Si", 0.1563, 0.8665, 0.5024], ["N", 0.231, 0.7396, 0.4873], ["N", 0.2304, 0.3211, 0.6866], ["N", 0.5889, 0.8941, 0.8382], ["N", 0.6522, 0.6765, 0.9809], ["N", 0.3691, 0.528, 0.6759], ["Si", 0.2265, 0.9015, 0.8114], ["Si", 0.8452, 0.819, 0.7409], ["O", 0.4962, 0.244, 0.6732], ["N", 0.1266, 0.5722, 0.4524], ["Si", 0.4249, 0.7842, 0.7609], ["N", 0.9173, 0.49, 0.8937], ["N", 0.4496, 0.3918, 0.7359], ["Si", 0.9587, 0.13, 0.5408], ["O", 0.6543, 0.2931, 0.7722], ["N", 0.8747, 0.4787, 0.5206], ["N", 0.9237, 0.3823, 0.817], ["O", 0.7977, 0.927, 0.878], ["Si", 0.1155, 0.6739, 0.6589], ["N", 0.494, 0.661, 0.8485], ["N", 0.4063, 0.9879, 0.6861], ["N", 0.023, 0.6688, 0.9549], ["N", 0.1099, 0.1357, 0.7204], ["Si", 0.4619, 0.8129, 0.8454], ["N", 0.431, 0.629, 0.7654], ["Si", 0.1782, 0.5827, 0.8559], ["Si", 0.3255, 0.4946, 0.5755], ["Si", 0.1767, 0.599, 0.5014], ["O", 0.7997, 0.8804, 0.9721], ["O", 0.4898, 0.9994, 0.5272], ["Si", 0.2063, 0.126, 0.5012], ["N", 0.4209, 0.3871, 0.5599], ["N", 0.3716, 0.1494, 0.7377], ["N", 0.1386, 0.1488, 0.9599], ["N", 0.1306, 0.1318, 0.4542], ["N", 0.7376, 0.3167, 0.6861], ["N", 0.8248, 0.4979, 0.9604], ["Si", 0.7231, 0.4154, 0.646], ["Si", 0.6732, 0.7754, 0.6613], ["O", 0.9428, 0.3763, 0.4492], ["O", 0.2241, 0.9471, 0.7285], ["N", 0.2787, 0.5028, 0.5211], ["N", 0.7929, 0.5365, 0.6657], ["Si", 0.88, 0.8118, 0.8795], ["O", 0.1991, 0.9147, 0.8593], ["Si", 0.1129, 0.7391, 0.5706], ["N", 0.5173, 0.2451, 0.9415], ["N", 0.3661, 0.4078, 0.9722], ["Si", 0.2445, 0.4537, 0.655], ["O", 0.6876, 0.0702, 0.7947], ["N", 0.6204, 0.1104, 0.7195], ["O", 0.4421, 0.832, 0.9768], ["Si", 0.8851, 0.2961, 0.7034], ["Si", 0.4849, 0.0363, 0.7263], ["N", 0.6148, 0.8415, 0.9204], ["Si", 0.8982, 0.5957, 0.9303], ["Si", 0.1466, 0.1586, 0.8232], ["Si", 0.3629, 0.5209, 0.731], ["N", 0.1526, 0.7931, 0.6891], ["N", 0.3662, 0.8394, 0.638], ["Si", 0.4178, 0.3482, 0.9295], ["N", 0.2288, 0.4346, 0.606], ["N", 0.7303, 0.3146, 0.4773], ["O", 0.1844, 0.6731, 0.8935], ["N", 0.1124, 0.1341, 0.543], ["N", 0.5812, 0.4357, 0.6251], ["N", 0.0703, 0.6279, 0.5384], ["Si", 0.8684, 0.358, 0.4907], ["N", 0.8164, 0.7127, 0.9132], ["N", 0.2982, 0.2968, 0.8996], ["Si", 0.8569, 0.6313, 0.6323], ["N", 0.8574, 0.1917, 0.7444], ["N", 0.5703, 0.2266, 0.5465], ["N", 0.2611, 0.979, 0.4976], ["Si", 0.4747, 0.7971, 0.9305], ["N", 0.7614, 0.7495, 0.7042], ["Si", 0.1983, 0.1201, 0.5858], ["Si", 0.8959, 0.8802, 0.5007], ["Si", 0.6375, 0.2, 0.6775], ["Si", 0.9549, 0.2969, 0.7797], ["Si", 0.5939, 0.2669, 0.4943], ["Si", 0.9813, 0.4749, 0.8478], ["Si", 0.302, 0.8672, 0.6864], ["Si", 0.2755, 0.9246, 0.9013], ["O", 0.665, 0.4398, 0.5504], ["Si", 0.2371, 0.0869, 0.7456], ["O", 0.9373, 0.716, 0.7578], ["N", 0.6559, 0.1085, 0.9756], ["N", 0.7382, 0.956, 0.576], ["N", 0.8708, 0.7663, 0.5387], ["Si", 0.3661, 0.3779, 0.511], ["O", 0.1297, 0.4442, 0.8677], ["Si", 0.6384, 0.9343, 0.7911]]}, "structure_after_r2scan": {"lattice_angstrom": [[11.361, 0.0, 0.0], [0.0, 11.361, 0.0], [0.0, 0.0, 32.844]], "sites_fractional": [["Ge", 0.0351, 0.008, 0.434], ["Ge", 0.2268, 0.2236, 0.4223], ["Ge", 0.0121, 0.4991, 0.4242], ["Ge", 0.2167, 0.7109, 0.433], ["Ge", 0.5083, 0.0127, 0.4542], ["Ge", 0.7126, 0.2268, 0.4315], ["Ge", 0.5427, 0.5036, 0.4425], ["Ge", 0.7131, 0.7398, 0.4367], ["Ge", 0.1276, 0.3738, 0.3809], ["Ge", 0.393, 0.1089, 0.3918], ["Ge", 0.1324, 0.87, 0.3873], ["Ge", 0.3843, 0.6138, 0.3966], ["Ge", 0.6239, 0.3752, 0.3866], ["Ge", 0.8719, 0.1122, 0.3953], ["Ge", 0.6099, 0.8881, 0.3919], ["Ge", 0.8681, 0.6331, 0.3916], ["Ge", 0.9912, 0.2397, 0.3472], ["Ge", 0.2551, 0.0012, 0.3462], ["Ge", 0.9966, 0.7503, 0.3465], ["Ge", 0.2608, 0.505, 0.3459], ["Ge", 0.495, 0.2497, 0.3461], ["Ge", 0.748, 0.9938, 0.3476], ["Ge", 0.4977, 0.7492, 0.3494], ["Ge", 0.7521, 0.5027, 0.3467], ["Ge", 0.125, 0.125, 0.3027], ["Ge", 0.375, 0.375, 0.3027], ["Ge", 0.125, 0.625, 0.3027], ["Ge", 0.375, 0.875, 0.3027], ["Ge", 0.625, 0.125, 0.3027], ["Ge", 0.875, 0.375, 0.3027], ["Ge", 0.625, 0.625, 0.3027], ["Ge", 0.875, 0.875, 0.3027], ["Ge", 0.0, 0.0, 0.2594], ["Ge", 0.25, 0.25, 0.2594], ["Ge", 0.0, 0.5, 0.2594], ["Ge", 0.25, 0.75, 0.2594], ["Ge", 0.5, 0.0, 0.2594], ["Ge", 0.75, 0.25, 0.2594], ["Ge", 0.5, 0.5, 0.2594], ["Ge", 0.75, 0.75, 0.2594], ["Ge", 0.125, 0.375, 0.2162], ["Ge", 0.375, 0.125, 0.2162], ["Ge", 0.125, 0.875, 0.2162], ["Ge", 0.375, 0.625, 0.2162], ["Ge", 0.625, 0.375, 0.2162], ["Ge", 0.875, 0.125, 0.2162], ["Ge", 0.625, 0.875, 0.2162], ["Ge", 0.875, 0.625, 0.2162], ["Ge", 0.0, 0.25, 0.173], ["Ge", 0.25, 0.0, 0.173], ["Ge", 0.0, 0.75, 0.173], ["Ge", 0.25, 0.5, 0.173], ["Ge", 0.5, 0.25, 0.173], ["Ge", 0.75, 0.0, 0.173], ["Ge", 0.5, 0.75, 0.173], ["Ge", 0.75, 0.5, 0.173], ["Ge", 0.125, 0.125, 0.1297], ["Ge", 0.375, 0.375, 0.1297], ["Ge", 0.125, 0.625, 0.1297], ["Ge", 0.375, 0.875, 0.1297], ["Ge", 0.625, 0.125, 0.1297], ["Ge", 0.875, 0.375, 0.1297], ["Ge", 0.625, 0.625, 0.1297], ["Ge", 0.875, 0.875, 0.1297], ["Ge", 0.0023, 0.9996, 0.0848], ["Ge", 0.2523, 0.246, 0.0831], ["Ge", 0.001, 0.4977, 0.0868], ["Ge", 0.247, 0.7552, 0.085], ["Ge", 0.4863, 0.0102, 0.0875], ["Ge", 0.7538, 0.2537, 0.0825], ["Ge", 0.5026, 0.4931, 0.0868], ["Ge", 0.7489, 0.7554, 0.0904], ["Ge", 0.1179, 0.3705, 0.041], ["Ge", 0.3624, 0.11, 0.034], ["Ge", 0.1279, 0.8846, 0.0365], ["Ge", 0.3794, 0.6261, 0.0465], ["Ge", 0.6156, 0.3712, 0.0377], ["Ge", 0.8858, 0.1258, 0.0384], ["Ge", 0.6254, 0.8897, 0.0528], ["Ge", 0.8592, 0.6193, 0.0491], ["Ge", 0.0224, 0.2379, 0.9898], ["Ge", 0.2171, 0.0111, 0.9757], ["Ge", 0.9917, 0.7328, 0.0071], ["Ge", 0.2758, 0.4782, 0.007], ["Ge", 0.5267, 0.2039, 0.9962], ["Ge", 0.7389, 0.0026, 0.0041], ["Ge", 0.5246, 0.7477, 0.0128], ["Ge", 0.718, 0.5369, 0.0014], ["Si", 0.1062, 0.2105, 0.673], ["Si", 0.3465, 0.9645, 0.5396], ["O", 0.89, 0.0242, 0.5189], ["N", 0.9516, 0.244, 0.6641], ["Si", 0.3291, 0.751, 0.6021], ["O", 0.6243, 0.0789, 0.8942], ["Si", 0.7767, 0.8316, 0.5785], ["N", 0.7563, 0.7539, 0.621], ["N", 0.7939, 0.3539, 0.607], ["N", 0.8625, 0.5742, 0.5876], ["N", 0.2953, 0.057, 0.9244], ["Si", 0.6491, 0.1831, 0.9283], ["Si", 0.8462, 0.2192, 0.6246], ["Si", 0.6477, 0.9429, 0.8838], ["O", 0.5203, 0.4555, 0.8087], ["O", 0.1228, 0.153, 0.8737], ["O", 0.9109, 0.2559, 0.5178], ["N", 0.4844, 0.3864, 0.4801], ["Si", 0.5534, 0.38, 0.5761], ["N", 0.1929, 0.8638, 0.9429], ["O", 0.8954, 0.7738, 0.8337], ["O", 0.2151, 0.2874, 0.8204], ["N", 0.658, 0.5264, 0.7431], ["N", 0.3499, 0.8326, 0.8076], ["Si", 0.9748, 0.0938, 0.7487], ["N", 0.1126, 0.8795, 0.5533], ["N", 0.0104, 0.1694, 0.7951], ["N", 0.5132, 0.0595, 0.6097], ["Si", 0.1177, 0.4503, 0.7206], ["N", 0.0483, 0.605, 0.8272], ["N", 0.2166, 0.5055, 0.752], ["Si", 0.44, 0.5702, 0.8119], ["O", 0.7462, 0.8724, 0.7762], ["Si", 0.2057, 0.1736, 0.9149], ["N", 0.4035, 0.6187, 0.5993], ["N", 0.9827, 0.3763, 0.7341], ["Si", 0.7162, 0.7765, 0.9492], ["O", 0.9694, 0.7032, 0.6457], ["Si", 0.4775, 0.1191, 0.5647], ["N", 0.5122, 0.9195, 0.758], ["Si", 0.3819, 0.2832, 0.7097], ["N", 0.3215, 0.0997, 0.5659], ["N", 0.0217, 0.8937, 0.475], ["Si", 0.9135, 0.6213, 0.5418], ["Si", 0.4628, 0.9543, 0.644], ["N", 0.9516, 0.9427, 0.7358], ["Si", 0.4322, 0.5773, 0.8883], ["N", 0.575, 0.6603, 0.6701], ["O", 0.4752, 0.4488, 0.9014], ["Si", 0.2466, 0.3718, 0.8584], ["N", 0.6069, 0.9147, 0.6525], ["Si", 0.4785, 0.5667, 0.6443], ["O", 0.9083, 0.1461, 0.5884], ["N", 0.2103, 0.0541, 0.7976], ["N", 0.1804, 0.7099, 0.6125], ["O", 0.7853, 0.8538, 0.4686], ["O", 0.3539, 0.8338, 0.5605], ["Si", 0.9981, 0.7297, 0.8026], ["O", 0.2836, 0.2592, 0.496], ["N", 0.1104, 0.8231, 0.7861], ["Si", 0.5739, 0.4224, 0.7623], ["Si", 0.7949, 0.4541, 0.5676], ["Si", 0.0908, 0.8644, 0.7342], ["Si", 0.6598, 0.0179, 0.617], ["N", 0.1598, 0.1364, 0.6339], ["N", 0.1135, 0.5369, 0.6764], ["N", 0.3935, 0.8565, 0.8914], ["O", 0.0018, 0.8352, 0.8983], ["N", 0.7549, 0.2763, 0.9189], ["O", 0.9749, 0.3249, 0.9489], ["Si", 0.8511, 0.3771, 0.929], ["O", 0.354, 0.7813, 0.7184], ["O", 0.4294, 0.6564, 0.9289], ["N", 0.3133, 0.5195, 0.8499], ["N", 0.7178, 0.1418, 0.6403], ["Si", 0.6927, 0.1726, 0.7598], ["N", 0.5909, 0.1551, 0.4613], ["N", 0.6318, 0.6242, 0.4608], ["Si", 0.0979, 0.7634, 0.9248], ["Si", 0.69, 0.6084, 0.7047], ["Si", 0.1499, 0.8744, 0.5034], ["N", 0.225, 0.7475, 0.4884], ["N", 0.2161, 0.3297, 0.6883], ["N", 0.5802, 0.897, 0.839], ["N", 0.646, 0.6772, 0.9821], ["N", 0.3596, 0.534, 0.6768], ["Si", 0.2169, 0.9059, 0.812], ["Si", 0.8355, 0.8255, 0.7416], ["O", 0.4862, 0.2501, 0.6745], ["N", 0.1223, 0.5807, 0.4529], ["Si", 0.4151, 0.7898, 0.7615], ["N", 0.9107, 0.4909, 0.8949], ["N", 0.4382, 0.3979, 0.7372], ["Si", 0.9495, 0.1379, 0.5416], ["O", 0.6442, 0.2991, 0.7725], ["N", 0.8673, 0.487, 0.5214], ["N", 0.9118, 0.3843, 0.8186], ["O", 0.7902, 0.9274, 0.8797], ["Si", 0.1056, 0.6807, 0.6595], ["N", 0.4839, 0.6644, 0.8498], ["N", 0.397, 0.9933, 0.6874], ["N", 0.0146, 0.6711, 0.9564], ["N", 0.1003, 0.1409, 0.7212], ["Si", 0.4526, 0.8162, 0.8462], ["N", 0.4204, 0.6349, 0.7665], ["Si", 0.1695, 0.5845, 0.8564], ["Si", 0.3168, 0.5016, 0.5762], ["Si", 0.1696, 0.6075, 0.5022], ["O", 0.795, 0.8774, 0.9741], ["O", 0.4819, 0.0114, 0.5296], ["Si", 0.1983, 0.134, 0.5018], ["N", 0.4149, 0.3978, 0.56], ["N", 0.3612, 0.1554, 0.7387], ["N", 0.1318, 0.1516, 0.9619], ["N", 0.1253, 0.1373, 0.4544], ["N", 0.7283, 0.323, 0.6868], ["N", 0.8178, 0.4983, 0.9613], ["Si", 0.7139, 0.4222, 0.6467], ["Si", 0.6632, 0.7828, 0.6619], ["O", 0.9421, 0.3821, 0.4511], ["O", 0.2157, 0.952, 0.7301], ["N", 0.2696, 0.5097, 0.522], ["N", 0.7834, 0.5433, 0.6665], ["Si", 0.8721, 0.812, 0.8803], ["O", 0.1903, 0.9167, 0.8602], ["Si", 0.1024, 0.7489, 0.5718], ["N", 0.513, 0.2459, 0.9422], ["N", 0.3625, 0.4011, 0.9748], ["Si", 0.2346, 0.4605, 0.6555], ["O", 0.6744, 0.077, 0.7956], ["N", 0.611, 0.1164, 0.7201], ["O", 0.4352, 0.8331, 0.9778], ["Si", 0.8751, 0.3024, 0.7043], ["Si", 0.4751, 0.0432, 0.7274], ["N", 0.6074, 0.8427, 0.9217], ["Si", 0.8907, 0.596, 0.9311], ["Si", 0.1364, 0.1626, 0.8241], ["Si", 0.3518, 0.5272, 0.7318], ["N", 0.1436, 0.7994, 0.69], ["N", 0.3558, 0.8475, 0.639], ["Si", 0.4118, 0.3479, 0.9305], ["N", 0.2226, 0.4385, 0.6068], ["N", 0.7234, 0.3256, 0.4774], ["O", 0.1754, 0.6725, 0.8947], ["N", 0.1034, 0.144, 0.5434], ["N", 0.5717, 0.443, 0.6261], ["N", 0.0623, 0.6381, 0.5388], ["Si", 0.8617, 0.3665, 0.4913], ["N", 0.809, 0.7128, 0.9141], ["N", 0.2893, 0.3001, 0.9013], ["Si", 0.8475, 0.6388, 0.6332], ["N", 0.8474, 0.1974, 0.7456], ["N", 0.5634, 0.237, 0.5485], ["N", 0.2536, 0.9881, 0.499], ["Si", 0.4663, 0.7984, 0.9313], ["N", 0.7505, 0.7566, 0.7052], ["Si", 0.1886, 0.1327, 0.5866], ["Si", 0.8886, 0.8874, 0.5013], ["Si", 0.628, 0.2067, 0.6781], ["Si", 0.9451, 0.3022, 0.7804], ["Si", 0.5888, 0.2748, 0.496], ["Si", 0.9723, 0.4774, 0.8483], ["Si", 0.2925, 0.8736, 0.6874], ["Si", 0.2667, 0.9263, 0.9021], ["O", 0.6579, 0.4504, 0.5515], ["Si", 0.2267, 0.0927, 0.7465], ["O", 0.926, 0.7213, 0.7588], ["N", 0.6497, 0.1082, 0.9767], ["N", 0.7277, 0.9635, 0.5765], ["N", 0.8631, 0.7745, 0.5398], ["Si", 0.3599, 0.3875, 0.5112], ["O", 0.1201, 0.4458, 0.8683], ["Si", 0.6285, 0.9401, 0.7917]]}, "definitions": "The barrier for holes is the channel's valence edge less the insulator's, and that for electrons is the insulator's conduction edge less the channel's. By our own rule, the glass's valence edge passes over one filled level for every 20 anions, which in oxides usually puts it 0.2 to 0.7 eV under the highest, and with nitrogen can put it further. Its conduction edge passes over up to as many empty levels that are spread over fewer than ten atoms.", "notes_on_the_results": {"why_null": "Most of this design's stacks have no gap, so charge can cross their interfaces and pin the line-up. The mean barriers are left null, as are those of each stack with no gap."}, "run_times": ["r²SCAN and HSE06 on the channel's crystal in our DFT code (8 atoms): 44 s on 16 vCPUs (Intel Xeon).", "melt, quench and vibrations of the glass with PET-MAD, 6 runs (129 atoms): 2,822 to 3,154 s each on 4 vCPUs (AMD EPYC).", "r²SCAN relaxation of the glass in our DFT code, 5 runs (129 atoms): 83 to 142 s each on 16 vCPUs (AMD EPYC, Intel Xeon).", "levels of the glass in our DFT code, once with HSE06 and twice with dielectric-dependent PBE0, 5 runs (129 atoms): 141 to 441 s each on 16 vCPUs (AMD EPYC, Intel Xeon).", "r²SCAN relaxation of the glass in our DFT code, with no result: 363 s on 16 vCPUs (Intel Xeon).", "melt and quench of the insulator on the channel with PET-MAD, 10 runs (261 atoms): 1,323 to 1,493 s each on 16 vCPUs (AMD EPYC).", "r²SCAN relaxation of the stack in our DFT code, 10 runs (261 atoms): 230 to 842 s each on 16 vCPUs (AMD EPYC, Intel Xeon)."]}